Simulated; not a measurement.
{"formula": "CsRbPtSe2", "space_group": "Imm2", "property": "relaxed structure and formation energy", "method": {"name": "r²SCAN+rVV10", "program": "our DFT code"}, "notes": ["A learned potential took the relaxation's first steps, and DFT finished it. No distortion of lower symmetry was looked for, except any that an order of spins or orbitals brings, so the crystal may be unstable against one.", "The values with spin–orbit coupling rest on a further run, with no atom moved. All the others leave it out. In our tests on six compounds, our DFT code and VASP differed by 0.01 eV per atom on average in the coupling's effect on the formation energy.", "The hull is built from a list of measured and predicted phases of these elements, in the same method. Most of those were relaxed by a learned potential and then loosely by DFT, which in a few left the potential's cell as it was.", "In our tests the cohesive energies of 22 transition metals missed by 0.4 eV per atom on average, and a compound carries its elements' errors in proportion.", "The formation energy is relative to bcc Cs, bcc Rb, fcc Pt and trigonal Se.", "Our list of phases has no other structure of this formula, so none was compared.", "The gap in r²SCAN+rVV10 is typically 20 to 30% too narrow, by our tests."], "structure": {"cell": {"a": 3.804, "b": 7.688, "c": 10.349}, "sites": [["Cs", "2a", 0, 0, 0], ["Rb", "2a", 0, 0, 0.3925], ["Pt", "2b", 0, 0.5, 0.1935], ["Se", "4d", 0, 0.21, 0.6934]], "relaxed_in": "r²SCAN+rVV10", "before_relaxation": {"source": "a calculated one from the Open Quantum Materials Database", "space_group": "Imm2", "cell": {"a": 3.862, "b": 7.719, "c": 10.493}, "sites": [["Cs", "2a", 0, 0, 0], ["Rb", "2a", 0, 0, 0.3939], ["Pt", "2b", 0, 0.5, 0.1944], ["Se", "4d", 0, 0.2094, 0.6941]]}}, "values": {"formation_energy_eV_per_atom": -1.064, "energy_above_hull_meV_per_atom": 8, "cohesive_energy_eV_per_atom": 3.69, "band_gap_eV": 1.25, "gap_is_direct": false, "least_direct_gap_eV": 1.84, "density_g_per_cm3": 6.27, "volume_Å3_per_atom": 30.26, "magnetic_order": "none", "formation_energy_with_spin_orbit_eV_per_atom": -1.049, "band_gap_with_spin_orbit_eV": 1.23, "least_direct_gap_with_spin_orbit_eV": 1.8, "dimensions_of_bonding": 3, "is_polar": true, "nearest_neighbours_Å": {"Pt–Se": 2.49, "Rb–Se": 3.51, "Cs–Se": 3.55}, "neighbours": {"Cs": "6 Se (4 at 3.55 and 2 at 3.56 Å)", "Rb": "6 Se (2 at 3.51 and 4 at 3.58 Å)", "Pt": "4 Se at 2.49 Å [PtSe₄ square, angles 81 to 99°]", "Se": "2 Pt at 2.49 Å (99° apart), 3 Rb (1 at 3.51 and 2 at 3.58 Å) and 3 Cs (2 at 3.55 and 1 at 3.56 Å)"}, "shortest_distances_of_other_pairs_Å": {"Rb–Pt": 3.65, "Cs–Pt": 3.7, "Cs–Cs": 3.8, "Rb–Rb": 3.8, "Pt–Pt": 3.8}, "lowest_mixture_of_other_formulas": [{"formula": "Cs2PtSe2", "space_group": "Immm", "share_of_atoms": 0.5, "formation_energy_eV_per_atom": -1.088, "structure_is_by_analogy": true}, {"formula": "Rb2PtSe2", "space_group": "Immm", "share_of_atoms": 0.5, "formation_energy_eV_per_atom": -1.057, "structure_is_from": "the Materials Project"}], "energy_above_that_mixture_meV_per_atom": 8}, "notes_on_the_results": {"notes": ["Through its 4 Se, Pt shares edges with 2 Pt. That count leaves out Cs and Rb.", "No moments survive from a start with parallel spins.", "The band gap is indirect, from Γ to a point near k = (0.27, 0.48, 0). The least direct gap lies at the zone-boundary point k = (0.5, 0.5, 0.5). Here k is in the reciprocal axes of the conventional cell."], "on_the_method": {"known_error": "On compounds with a large volume per atom in our tests, it missed measured formation enthalpies by 0.06 eV per atom and volumes by 1.7% on average. Its competing phases and elements may have used any of our builds. Put on one zero, their energies agreed within 0.13 meV per atom in nine of ten, but about one magnetic run in fifty ended in another state."}}, "run_times": {"relaxation_and_ground_state": ["The learned potential PET-MAD, first guess at the structure, which DFT may not use (5 atoms): 9 s on 4 vCPUs (Intel Xeon).", "Our DFT code, r²SCAN+rVV10 single point, 3 runs (5 atoms): from 13 s (72 k-points, spin-polarised) to 19 s (288 k-points) on 4 vCPUs (Intel Xeon), summing to 46 s.", "Our DFT code, r²SCAN+rVV10 relaxation (5 atoms, 72 k-points, 5 steps): 16 s on 4 vCPUs (Intel Xeon).", "Our DFT code, r²SCAN+rVV10 single point with band energies, 3 runs (5 atoms, 72 k-points): from 11 s (bands at 15 k-points) to 20 s (bands at 78 k-points) on 4 vCPUs (Intel Xeon), summing to 47 s.", "Our DFT code, r²SCAN+rVV10+SOC single point with band energies (5 atoms, 45 k-points, bands at 12 k-points): 20 s on 4 vCPUs (Intel Xeon).", "Together these used 9.2 vCPU-minutes."]}}